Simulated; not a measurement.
{"property": "adsorption energy", "adsorbate": "Hthd", "adsorbate_name": "2,2,6,6-tetramethyl-3,5-heptanedione (enol)", "adsorbate_formula": "C11H20O2", "surface": "bare β-Mo₂N(001)", "series": ["Adsorption of the β-diketones on bare β-Mo₂N(001), changing the end groups"], "definition": "The energy of the slab with one adsorbate, less those of the relaxed clean slab and the free adsorbate, so that a negative one means binding. It has no zero-point, thermal or spin–orbit term.", "method": "Plane-wave PAW DFT, with a dipole correction and Gaussian smearing of 0.2 eV, extrapolated to none. r²SCAN+rVV10 relaxed the slabs at a cutoff of 570 eV with a shifted 2×2 mesh, and their energies are single points with a Γ-centred 3×3 mesh. rev-vdW-DF2 and vdW-DF2 each relaxed the lowest structure and its references again, with no search of its own (so a looser form may be lower in it) and with the slab scaled to its own lattice, at 510 eV (570 for vdW-DF2). The free adsorbate is in a box, at Γ with 0.01 eV of smearing, relaxed from a conformer that the learned potential OrbMol chose. The DFT code's cutoffs are the middle of a smooth edge, and its single points have its search for lower electronic states. The slab's runs have no spin, though r²SCAN+rVV10 would lower the clean one's free energy at this smearing by 0.04 eV by making it magnetic, which is probably an artefact.", "slab": "The slab was cut from the bulk crystal, with 4 atomic layers. The lowest 2 are held at the bulk's places. The best arrangements from annealing with the learned potential PET-MAD-S were at most 0.01 eV lower in DFT. Its cell has 64 Mo and 32 N, and one adsorbate on one side, which is 0.69 per nm².", "search": "The learned potential PET-MAD with D3 and another learned potential proposed poses from 240 starts and 48 further moves. DFT took a few steps in 10 trials, and went on to relax 3. The search was for the whole molecule, and didn't look for its reactions, whose products may lie much lower. Starts were put in contact, so a barrier may lie between the gas and a structure here.", "known_errors": "Against 5 measured energies of small molecules on RuO₂, IrO₂ and TiN, r²SCAN+rVV10 failed our check. It missed them by 0.47 eV on average (41% of their mean), mostly binding too strongly. The other methods' errors in the energies were 31% in rev-vdW-DF2, 17% in vdW-DF2 and 36% in RPBE. Against the RPA on its own structures, on Cu, Ru, Mo and TiN, r²SCAN+rVV10 bound molecules more strongly by 0.42 eV on average (44%, in 38 cases), and atoms and radicals by 0.45 eV (12%, in 17). rev-vdW-DF2 did so by 21% and 13%. In 70 random cases, two searches that were at least as thorough as this one differed by over 0.05 eV in five (by up to 1.2 eV, or about 50%), and in a sixth only one of them found a minimum with the molecule whole. So a lower structure is missed in a few per cent or more. In 25 cases, 1.3 to 2 times the area moved the energy by 0.02 eV on average (1%), and 0.19 at most. On ten metallic faces two more held layers moved CO's and O's energies by 0.06 eV on average (2%), and by 0.13 at most.", "notes": ["The energies here count from a higher, metastable form."], "adsorption_energy_eV": {"r²SCAN+rVV10": -3.27, "rev-vdW-DF2": -2.8, "vdW-DF2": -1.82}, "agreement": "The 3 functionals agree on the sign. They span 1.45 eV, or 44% of r²SCAN+rVV10's value.", "log10_of_the_desorption_rate_per_s": {"about": "Only an estimate, which takes the binding energy for the barrier. Its prefactor of 1e16 per second is assumed, and could be off by two or three powers of ten. Each 0.1 eV of error in the energy is about another, and r²SCAN+rVV10 mostly binds too strongly, so the true rate is probably higher, and may lie outside the range. A reaction may come first.", "150 °C": {"r²SCAN+rVV10": -23, "range_over_the_functionals": [-23, -6]}, "300 °C": {"r²SCAN+rVV10": -13, "range_over_the_functionals": [-13, 0]}}, "in_r²SCAN+rVV10": {"geometry": {"about": "A bond here is a distance within 0.4 Å of the sum of two covalent radii, or 0.3 Å with H.", "binding": "2 of its O are each bonded to 1 Mo of the surface; 2 of its C are each bonded to 1 Mo of the surface; 1 of its C is bonded to 2 Mo of the surface.", "bonds_to_the_surface": {"adsorbate O (which had bonds to 1 C) to surface Mo (which had 3 N among its neighbours)": {"ang": [2.04], "bond_index_ICOBI": [0.56]}, "adsorbate C (which had bonds to 2 C and 1 O) to surface Mo (which had 3 N among its neighbours)": {"ang": [2.28], "bond_index_ICOBI": [0.49]}, "adsorbate C (which had bonds to 2 C and 1 O) to surface Mo (which had 2 N among its neighbours)": {"ang": [2.29], "bond_index_ICOBI": [0.51]}, "adsorbate O (which had bonds to 1 C and 1 H) to surface Mo (which had 2 N among its neighbours)": {"ang": [2.23], "bond_index_ICOBI": [0.31]}, "adsorbate C (which had bonds to 2 C and 1 H) to surface Mo (which had 3 N among its neighbours)": {"ang": [2.58], "bond_index_ICOBI": [0.24]}, "adsorbate C (which had bonds to 2 C and 1 H) to surface Mo (which had 2 N among its neighbours)": {"ang": [2.67], "bond_index_ICOBI": [0.17]}}, "height_of_its_lowest_O_over_the_outermost_Mo_and_N_ang": 1.87, "its_most_changed_bonds_free_and_adsorbed_ang": {"C–O": [[1.252, 1.422], [1.316, 1.465]], "C–C": [[1.374, 1.453], [1.511, 1.552], [1.431, 1.467], [1.528, 1.562]], "O–H": [[1.03, 1.005]]}, "largest_move_in_the_slab_but_for_H_ang": {"N": 0.48}, "shortest_distance_to_its_periodic_images_ang": 3.13}, "parts_of_the_energy_eV": {"straining_the_slab": 0.84, "straining_the_adsorbate": 3.37, "between_its_periodic_images_without_the_slab": -0.02, "joining_the_two_in_those_shapes": -7.46}, "rVV10's_term_within_the_whole_eV": -1.18, "bader_charges_e": {"net_on_the_adsorbate's_atoms": -1.28, "at_its_closest_bonds_before_and_after": {"adsorbate O (which had bonds to 1 C)": [-1.19, -1.14], "adsorbate C (which had bonds to 2 C and 1 O)": [0.64, 0.18], "adsorbate O (which had bonds to 1 C and 1 H)": [-1.2, -1.16], "surface Mo (which had 3 N among its neighbours)": [0.94, 1.22]}}, "dipole_of_the_free_adsorbate_debye": 2.77, "work_function_clean_and_covered_eV": [3.79, 3.37], "d_band_centre_of_the_clean_site_from_the_fermi_level_eV": {"Mo": -0.35}, "other_relaxed_structures": [{"binding": "2 of its O are each bonded to 1 Mo of the surface; 3 of its C are each bonded to 1 Mo of the surface.", "closest_bonds": ["adsorbate O (which had bonds to 1 C) to surface Mo (which had 2 N among its neighbours), 2.08 Å", "adsorbate C (which had bonds to 2 C and 1 O) to surface Mo (which had 2 N among its neighbours), 2.26 Å"], "energy_from_the_same_zero_eV": -3.27}], "structure": {"about": "In Å, from the slab's nearest atom, with z along the outward normal.", "cell_ang": [[12.014, 0.0, 0.0], [0.0, 12.014, 0.0], [0.0, 0.0, 30.0]], "adsorbate": ["C 0.58 -4.06 3.41", "C 0.70 -2.57 3.07", "C 2.15 -2.29 2.65", "C 0.44 -1.76 4.35", "C -0.31 -2.09 1.98", "O -0.29 -0.67 1.91", "C -1.64 -2.71 2.07", "C -2.94 -2.06 2.03", "O -2.88 -0.60 1.92", "C -3.96 -2.43 3.14", "C -3.66 -1.59 4.39", "C -3.89 -3.91 3.52", "C -5.40 -2.12 2.72", "H -0.33 -4.27 3.96", "H 1.42 -4.35 4.05", "H 0.62 -4.68 2.52", "H 2.24 -1.33 2.13", "H 2.55 -3.14 2.05", "H 2.82 -2.27 3.52", "H -0.59 -1.91 4.68", "H 0.60 -0.69 4.18", "H 1.11 -2.09 5.15", "H -1.65 -3.69 2.52", "H -1.91 -0.39 2.09", "H -3.82 -0.53 4.21", "H -4.32 -1.90 5.21", "H -2.63 -1.73 4.71", "H -4.72 -4.15 4.19", "H -3.96 -4.56 2.65", "H -2.97 -4.14 4.07", "H -6.07 -2.13 3.58", "H -5.78 -2.91 2.04", "H -5.47 -1.14 2.24"], "nearest_atoms_of_the_slab": ["Mo 0.00 0.00 0.00", "Mo 2.86 -2.96 -0.08", "Mo -3.13 -0.03 -0.21", "Mo -6.12 -2.95 -0.16", "Mo -3.11 -3.05 -0.02", "Mo -0.17 -2.96 -0.14", "N 1.39 -4.50 0.16", "N -4.63 -4.52 0.24", "N -1.62 -1.44 -0.26", "Mo -6.11 0.08 -0.11", "Mo 2.92 0.05 -0.21", "N 4.39 -1.45 0.17", "Mo -0.12 -6.00 -0.11", "N 1.43 1.56 0.25", "N -4.63 1.56 0.21", "Mo -3.11 -6.01 -0.18", "Mo 2.90 -5.98 -0.17", "Mo -6.12 -5.99 -0.08"]}}, "as_the_other_functionals_relaxed_it": {"rev-vdW-DF2": {"lattice_longer_by_percent": 0.3, "bond_from_its_O_to_Mo_ang": 2.05}, "vdW-DF2": {"lattice_longer_by_percent": 2.9, "binding": "2 of its O are each bonded to 1 Mo of the surface; 1 of its C is bonded to 1 Mo of the surface.", "bond_from_its_O_to_Mo_ang": 2.12}}, "orbital_levels_from_the_vacuum_eV": {"about": "An empty level within 1.2 eV of the vacuum is left out.", "r²SCAN+rVV10": {"free_adsorbate": {"highest_filled": -6.02, "lowest_empty": -1.98}}}, "runs_below": "They are those on the slab with its adsorbate, and any that ran out of memory. The references' had like inputs, and are left out with their warnings. The first steps were stopped after six on purpose, which the DFT code can call a failure.", "run_times": ["relaxations with a learned potential, and not DFT (129 atoms): 39 s on one shared H100.", "search for poses with the learned potential PET-MAD-S 1.6.0 and D3 (129 atoms): 1,189 s on 16 vCPUs (Intel Xeon).", "r²SCAN+rVV10 first steps from several poses in the DFT code, 3 runs (129 atoms): 863 to 3,602 s each on 8 vCPUs (AMD EPYC, Intel Xeon).", "r²SCAN+rVV10 relaxation, 3 runs (129 atoms): 789 to 1,463 s each on 8 vCPUs (AMD EPYC, Intel Xeon).", "r²SCAN+rVV10 single point, 3 runs (129 atoms): 325 to 700 s each on 16 vCPUs (AMD EPYC, Intel Xeon).", "rev-vdW-DF2 relaxation (129 atoms): 399 s on 8 vCPUs (AMD EPYC).", "rev-vdW-DF2 single point (129 atoms): 83 s on 16 vCPUs (AMD EPYC).", "vdW-DF2 relaxation (129 atoms): 851 s on 8 vCPUs (AMD EPYC).", "vdW-DF2 single point (129 atoms): 151 s on 16 vCPUs (AMD EPYC)."]}